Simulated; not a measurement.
{"series": "Exchange of X in Mo(NtBu)2X2 with H2, in the gas", "what_changes": "the ligand X", "about": "These values are gathered from the members' own records, and the series may have further members that aren't given here. A pair of members is compared in the methods that have both. The methods disagree on it if two put it in opposite orders, each by more than any stated margin, and it's otherwise too close to tell if one is within that margin. Signs are counted likewise. A percentage is null where the mean size is within the margin. Agreement between methods doesn't show that they're right.", "quantities": [{"quantity": "the reaction's enthalpy at 298 K, in kJ/mol", "methods_and_checks": ["Single points, in Gaussian bases, on PBE0-D3(BJ) structures, with shared vibrational and spin–orbit terms. CCSD(T) is in a triple-zeta basis, with MP2's correction to quadruple zeta. A member may never have been made. The check that follows covers only the members that are marked as within it. On 30 measured exchange enthalpies (nearly all the mean, per ligand, of replacing all of a centre's halides, methyls or hydrides with HF or water), ωB97M-V is off by a mean of 5 kJ/mol (11%), and passes the marks that were set beforehand."], "members": [{"member": "Mo(NtBu)2(NMe2)2 (X = NMe2, dimethylamido)", "ωB97M-V": 38.8, "PBE0-D3(BJ)": 46.8, "r²SCAN-D4": 56.4, "ωB97M(2)": 47.5}, {"member": "Mo(NtBu)2(StBu)2 (X = StBu, tert-butanethiolato)", "ωB97M-V": 89.9, "PBE0-D3(BJ)": 103.0, "r²SCAN-D4": 108.1, "ωB97M(2)": 105.2}, {"member": "Mo(NtBu)2(Me-amd)2 (X = Me-amd, N,N'-dimethylacetamidinato)", "ωB97M-V": 43.1, "PBE0-D3(BJ)": 40.3, "r²SCAN-D4": 59.9, "ωB97M(2)": 59.5}], "agreement": {"margin": 4.0, "all methods": {"on_each_member's_sign": {"agree": 3, "disagree": 0}, "on_each_pair's_order": {"agree": 2, "disagree": 1}}, "PBE0-D3(BJ) against ωB97M-V": {"on_each_member's_sign": {"agree": 3, "disagree": 0}, "on_each_pair's_order": {"agree": 2, "disagree": 1}, "mean_difference": 6.1, "mean_absolute_difference_as_percent_of_the_mean_size": 13.9, "mean_absolute_difference_in_changes_between_members_as_percent_of_their_mean_size": 31.1}, "r²SCAN-D4 against ωB97M-V": {"on_each_member's_sign": {"agree": 3, "disagree": 0}, "on_each_pair's_order": {"agree": 2, "disagree": 0, "too_close_to_tell": 1}, "mean_difference": 17.5, "mean_absolute_difference_as_percent_of_the_mean_size": 30.6, "mean_absolute_difference_in_changes_between_members_as_percent_of_their_mean_size": 2.7}, "ωB97M(2) against ωB97M-V": {"on_each_member's_sign": {"agree": 3, "disagree": 0}, "on_each_pair's_order": {"agree": 3, "disagree": 0}, "mean_difference": 13.5, "mean_absolute_difference_as_percent_of_the_mean_size": 23.5, "mean_absolute_difference_in_changes_between_members_as_percent_of_their_mean_size": 15.1}}}, {"quantity": "the saddle point's enthalpy over the separate reactants at 298 K, in kJ/mol", "methods_and_checks": ["Single points, in Gaussian bases, on PBE0-D3(BJ) structures, with shared vibrational and spin–orbit terms. CCSD(T) is in a triple-zeta basis, with MP2's correction to quadruple zeta. A member may never have been made. The check that follows covers only the members that are marked as within it. A check on 9 measured activation energies (of β-hydride elimination from alkyls of B, Al and Ga, and of the decay of SiH4, Si2H6 and GeH4) missed its marks, as only 5 gave a saddle in PBE0. With ωB97M-V added for such saddles, 9 of the same cases give one, and ωB97M-V is off by a mean of 10 kJ/mol (6.3%), and most on Si2H6, whose saddle lies under its products. Its changes between like molecules are 83% off, and too few are clear for a verdict. Any complex of the two reactants isn't calculated here. Where a Lewis acid meets a base such as NH3 or H2O, the barrier from their complex can be higher by 100 kJ/mol or more."]}]}